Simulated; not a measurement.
{"what": "One N atom of 25 eV hits bare Si(100), with buckled dimers (p(2×2)), along the normal, as an ion from a plasma would", "aimed_at": "a point 0.1 Å from the highest Si atom", "series": "Other records change one of the energy, the projectile, the angle, the aim and the surface.", "method": "Born–Oppenheimer dynamics on r²SCAN forces from plane-wave PAW DFT in VASP, at a cutoff of 400 eV, with the PAW files Si_GW, H_GW and N_GW_new, the Γ point, Gaussian smearing of 0.08 eV and no dipole correction. Our script moved the atoms by velocity Verlet, with a varying time step. The slab was relaxed in r²SCAN, to forces of 0.04 eV/Å, and starts at rest, with no thermal or zero-point motion. The N arrives as a neutral atom with 25 eV far from the surface, and stands for an ion that has been neutralised on its way in. It starts spin-polarised, and the total spin is free to change. A lower spin is tried as it nears an atom, and is taken once it's the lower state, with the difference going into the projectile's motion. The atoms at the slab's back are on weak springs, with friction and a mass of at least 16 daltons, so that they take up the shock as a deep solid would. Atoms over 6.1 Å to the side of the first contact have a weaker friction, which takes up what would have spread sideways, unless the projectile has touched them or they're off their sites. Spin-polarised states are tried as atoms come loose. They're also tried every 70 steps while a bond is broken. From 170 fs on, up to 32 more trials come every four steps while a recoil of B, C, N, O, S, Se, Mo or W that has been torn from its bonds has no moment, or has come back with a high spin (when a lower one is tried), and up to 20 of them every ten steps while a bond is broken and there's no spin. A torn recoil counts as loose. If a trial's state is lower, and the atom or group that gains the moment is loose, that gets the difference back as motion, having been pulled back by too high a state. Otherwise the difference is lost. Whatever comes clear of the slab is taken out of the cell, and its energy is corrected for the rest of its way by calculating it and the slab apart. The run ends 60 fs after the last atom had 1 eV or was on its way out, or at a limit of time or steps. It goes on for up to 510 fs after the hardest collision while a halogen, or a projectile heavier than He, is driven in and most of the energy is potential, since it may then rebound. This one first stopped at 170 fs, and was continued in case a displaced atom had been slow only at its turning point. If a bond has changed, an atom other than H is over 2 Å from its place, or the slab has gained or lost an atom, it's then relaxed with its back held, which is a sudden quench. Any fall to another spin state that VASP made by itself, between trials, counts in the total's error.", "surface": "The slab was cut from the bulk crystal, with 7 atomic layers and an H-capped back. The lowest 2 layers and their H are held. The p(2×2) buckling stands in for the real face's closely related c(4×2). For this impact it was repeated sideways, to 2 times the area and thickened by 2.7 Å of its crystal. The cell is Si₁₄₄H₃₂, over 236 Å², and 11.9 Å thick. Here only 64 atoms count as its back, and the rest are free.", "known_errors": "This is one trajectory, and no yield or mean. The first collision changes smoothly with the aim and the energy, but what leaves and what damage stays can change wholly with a shift of a few tenths of an Å, as a real surface's vibrations would bring. The surface is undamaged, where one under a plasma is soon disordered. The electrons stay in their ground state, so an ion's neutralisation energy and any heating of the electrons are left out. A real atom needs spin–orbit coupling to change its total spin, and so may well keep it through a collision in which this one loses it. The usual cells' sizes and frictions were tested with the learned potential NEP89 and a ZBL repulsion, on 780 impacts of Ar at 25 to 75 eV on 13 surfaces, against cells of about 800 to 1,500 atoms, which for the amorphous ones were wider but no deeper. The projectile's fate was the same in 97%, and the energy that it kept differed by a mean 0.4% of the impact's. Where either cell lost an atom off its top, both lost as many in about 70%. The counts of broken bonds differed by 28% of their mean. This sort of impact hasn't been checked against measurements.", "depths": "Depths count down from the host's top, which is the highest atom of its own elements in the slab at rest, outside any loose molecule, and are negative above that. Bonds are judged by distance.", "first_atoms_near_the_line_of_flight_in_r²SCAN": [{"atom": "Si", "depth_Å": 0.01, "off_the_line_by_Å": 0.1, "bonded_to": "3 Si", "its_shortest_bond_Å": 2.32}, {"atom": "Si", "depth_Å": 1.45, "off_the_line_by_Å": 1.82, "bonded_to": "4 Si", "its_shortest_bond_Å": 2.33}, {"atom": "Si", "depth_Å": 1.45, "off_the_line_by_Å": 1.99, "bonded_to": "4 Si", "its_shortest_bond_Å": 2.33}, {"atom": "Si", "depth_Å": 4.31, "off_the_line_by_Å": 1.22, "bonded_to": "4 Si", "its_shortest_bond_Å": 2.33}], "outcome_in_r²SCAN": "The N is reflected, and keeps 3.00 eV (12.0% of its energy). Nothing else leaves within 527 fs. Once relaxed, atoms of the slab that have moved by over 1 Å: 6 Si (the deepest began 5.5 Å beneath the host's top), of which 3 took a like atom's place. The furthest move is 4.48 Å. Bonds between its remaining atoms that are broken: 15 Si–Si. New ones: 20 Si–Si (2.33 to 2.77 Å).", "the_trajectory_in_r²SCAN": {"fs": 527, "steps": 242, "the_projectile's_greatest_depth_Å": -0.96, "its_closest_approaches_Å": {"Si": 1.07}, "falls_to_a_lower_electronic_state": ["0.01 eV at 7 fs, to a lower spin, of which 0.01 went back into motion", "0.04 eV at 191 fs", "0.05 eV at 404 fs", "0.06 eV at 464 fs"], "what_came_clear": [{"what": "N", "through": "the top", "clear_after_fs": 37, "kinetic_energy_far_away_eV": 3.0, "degrees_from_the_normal": 22, "turned_by_degrees": 158, "cost_of_the_rest_of_its_way_when_taken_out_eV": 0.08}], "greatest_kinetic_energy_of_one_of_the_slab's_atoms_eV": {"Si": {"in_the_trajectory": 22.56, "from_a_head-on_collision_of_two_free_atoms": 22.2}}, "where_the_energy_is_at_the_end_eV": {"the_motion_of_all_that_left": 3.0, "the_motion_of_all_that_stayed": 3.25, "potential_energy": 10.58, "taken_up_by_friction": 7.92, "lost_in_changes_of_electronic_state": 0.13, "lost_by_the_total's_error": 0.12}, "some_steps": {"columns": ["fs", "the projectile's depth, Å", "its kinetic energy, eV", "its nearest atom, Å", "the slab's kinetic energy, eV", "the potential energy, eV"], "rows": [[0.5, -3.46, 25.04, "Si 3.47", 0.0, -0.04], [3.9, -2.83, 25.15, "Si 2.84", 0.0, -0.16], [7.2, -2.2, 26.16, "Si 2.21", 0.0, -1.2], [10.5, -1.57, 26.95, "Si 1.57", 0.02, -2.04], [14.3, -0.99, 2.9, "Si 1.07", 5.81, 16.47], [16.5, -0.99, 1.92, "Si 1.28", 19.58, 3.25], [25.6, -1.58, 3.2, "Si 2.97", 19.59, 2.13], [35.3, -2.18, 3.09, "Si 3.65", 18.58, 3.21], [75.6, null, null, null, 10.26, 11.52], [494.1, null, null, null, 3.56, 10.77]]}}, "the_hardest_collision": {"about": "The step with the greatest force on the projectile, before anything had left. Its potential energy counts from the slab at rest and the projectile far away, and is a single point in each method on r²SCAN's structures. ", "fs": 14.3, "depth_Å": -0.99, "nearest_atom": "Si", "distance_Å": 1.07, "r²SCAN_force_eV_per_Å": 100.6, "the_projectile's_kinetic_energy_eV": 2.9, "potential_energy_eV": {"r²SCAN": 16.47, "r²SCAN+rVV10": 16.44, "PBEsol": 15.96, "RPBE": 16.87, "HSE06": 16.52}, "the_methods'_spread": "0.91 eV, which is 4% of the impact's energy"}, "afterwards": {"about": "The slab was relaxed in r²SCAN to forces of 0.05 eV/Å, which can leave a few tenths of an eV of strain. The lasting energy is that of this slab, and of each atom or group that was taken out, relaxed and at rest, over the untouched slab's and the free projectile's. The other methods' are single points on r²SCAN's structures. One k-point couples the damage to its periodic images, so each method's value includes +1.03 eV, by which a shifted 2×2 mesh changes r²SCAN's on the same structures.", "lasting_energy_eV (negative is downhill)": {"r²SCAN": 5.42, "r²SCAN+rVV10": 5.37, "PBEsol": 4.03, "RPBE": 4.81}, "methods_on_its_sign": "they agree", "starting_places_with_no_like_atom_within_1_Å": "3 Si", "the_furthest_moves_of_over_1_Å": ["Si from -0.09 -0.03 -0.01 to 0.53 -0.65 -4.40", "Si from 2.19 -2.32 -5.55 to 4.75 -4.83 -5.43", "Si from 4.84 -4.97 -5.55 to 5.87 -5.08 -3.34", "Si from 0.79 -0.92 -4.31 to 2.00 -2.14 -5.57", "Si from -4.64 4.51 -4.31 to -4.24 3.76 -2.62", "Si from -1.93 1.80 -4.08 to -2.53 2.40 -3.44"]}, "starting_structure": {"about": "36 atoms at and beneath the first contact, relaxed in r²SCAN. All places are in Cartesian Å, with x and y from the aim, and z from the host's top. The line of flight crosses x = y = 0 at z = -0.01.", "cell": [[10.872, 10.872, 0.0], [-10.872, 10.872, 0.0], [0.0, 0.0, 25.9]], "r²SCAN_gap_on_these_k-points_eV": 0.43, "atoms": ["Si 4.44 0.87 0.00", "Si -1.00 -4.56 0.00", "Si -1.00 6.31 0.00", "Si -6.43 0.87 0.00", "Si -0.09 -0.03 -0.01", "Si -3.97 3.84 -0.70", "Si 1.47 -1.60 -0.71", "Si 2.88 2.43 -0.71", "Si -2.56 -3.00 -0.71", "Si 0.66 -3.66 -1.43", "Si -4.78 1.78 -1.43", "Si 6.10 1.78 -1.43", "Si 3.53 -0.79 -1.44", "Si -1.91 4.65 -1.43", "Si 0.82 1.62 -1.45", "Si -1.75 -0.95 -1.45", "Si 3.69 4.49 -1.45", "Si -4.62 -3.81 -1.45", "Si -0.55 3.14 -2.67", "Si -3.26 0.42 -2.67", "Si 4.89 -2.30 -2.68", "Si 2.17 -5.02 -2.67", "Si 2.18 0.41 -2.98", "Si -0.54 -2.30 -2.98", "Si 4.90 3.13 -2.98", "Si -3.26 -5.02 -2.98", "Si -1.93 1.80 -4.08", "Si 0.84 4.47 -4.08", "Si -4.60 -0.96 -4.08", "Si 3.51 -3.64 -4.08", "Si 0.79 -0.92 -4.31", "Si 3.55 1.75 -4.31", "Si -1.88 -3.68 -4.31", "Si -0.60 0.47 -5.55", "Si 2.19 -2.32 -5.55", "Si 2.16 3.15 -5.55"]}, "run_times": ["r²SCAN relaxation in VASP (176 atoms): 1,310 s on 32 vCPUs (Intel Xeon).", "single points of a free atom or molecule in VASP, in several spin states (r²SCAN) (1 atoms): 36 s on 16 vCPUs (AMD EPYC).", "a leg of a r²SCAN trajectory in VASP, 6 runs (177 atoms): 5,289 to 8,751 s each on 32 vCPUs (AMD EPYC, Intel Xeon).", "r²SCAN relaxation in VASP, after an impact, 2 runs (176 atoms): 2,165 to 5,701 s each on 32 vCPUs (AMD EPYC).", "single points in VASP (r²SCAN, r²SCAN+rVV10, PBEsol, RPBE), 3 runs (176 to 177 atoms): 286 to 1,357 s each on 32 vCPUs (AMD EPYC, Intel Xeon).", "single points of a free atom or molecule in VASP, in several spin states (r²SCAN, r²SCAN+rVV10, PBEsol, RPBE) (1 atoms): 65 s on 16 vCPUs (AMD EPYC).", "single point in VASP (r²SCAN), 2 runs (176 atoms): 540 to 921 s each on 32 vCPUs (AMD EPYC, Intel Xeon).", "r²SCAN single point in VASP, with Bader's charges by critic2 (176 atoms): 283 s on 32 vCPUs (AMD EPYC).", "single points in VASP (r²SCAN, HSE06), 2 runs (176 to 177 atoms): 1,723 to 5,173 s each on 32 vCPUs (AMD EPYC).", "single points of a free atom or molecule in VASP, in several spin states (r²SCAN, HSE06) (1 atoms): 68 s on 16 vCPUs (AMD EPYC)."]}